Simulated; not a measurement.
{"material": "amorphous SiO₂/largely crystalline HfO₂ with an oxide layer of 75% Sr and 25% Sn", "family": "dipole layers between amorphous silica and largely crystalline hafnia", "design": {"dopant": "Sr", "codopant": "Sn", "share": 25}, "added_cations_1e14_per_cm2": {"Sn": 1.81, "Sr": 5.44}, "method": "Learned potentials made this structure. NEP89 quenched the two films, and PET-MAD relaxed them, and then, with every mass set to 25 u, melted the middle of the stack at 5000 K, held it at 3200 K for 4.5 ps, cooled it to 1400 K in 9 ps and then to 100 K, and relaxed it. r²SCAN at 500 eV (PAW, Γ point, dipole correction) then relaxed it for up to 12 steps, towards 0.12 eV/Å. Atoms tagged 0 stayed where the potentials put them, and those tagged 2 moved as one body. The undoped stacks' and crystalline oxides' values were calculated beforehand in the DFT code, with the same PAW files. A threshold shift is the vacuum step of a blank, which is the same stack with a layer of HfO₂, less this stack's.", "check_against_measurements": "This method missed its check: for six elements, differences between mean shifts were 0.32 V off, where 0.25 was allowed and predicting no change gives 0.44. That supports a large change's direction, and not its size. The other quantities are unchecked. No measured shift was compared for Sn. Measured with Sr alone, in other stacks: the most negative of five caps of unknown dose (Kirsch et al., Applied Physics Letters, 2008), whose shifts were 0.25 to 0.6 V in size (Sivasubramani et al., VLSI Symposium 2007).", "limits": "There is no silicon channel, gate metal or fixed charge, and the layer was put at the interface by hand. The potentials have no explicit long-range electrostatics. PET-MAD's energies favour large dipoles more than r²SCAN's do, so it probably exaggerates differences between layers. The slab's free faces can set its gap. The melt's height is fixed by an assumed volume for each oxide, which the added thickness mostly repeats.", "note": "This is one small glass. Its step scatters from glass to glass by 0.6 to 1.2 V, depending on the layer, so only the mean of many is a prediction. A state's shares are as the DFT code divides it among the atoms, and another division would give other shares.", "zero_of_the_shifts": "The blank only adds HfO₂ to HfO₂, which should shift nothing, yet its vacuum step lies 0.26 ± 0.05 V from that of the stack with no layer, for an unknown cause. So the zero of these shifts is unsure by about that much, and those from the blank were mostly more negative than the measured ones.", "threshold_shift_of_all_cells_V": {"mean": -0.89, "standard_error": 0.088, "cells": 121, "mean_from_the_stack_with_no_layer": -0.623}, "r2SCAN": {"vacuum_step_hafnia_less_silica_eV": -0.692, "slab_gap_eV": 2.483, "highest_filled_state_shares": {"Si": 0.0, "O": 0.95, "Hf": 0.02, "Sr": 0.02, "Sn": 0.0}, "lowest_empty_state_shares": {"Si": 0.06, "O": 0.59, "Hf": 0.0, "Sr": 0.02, "Sn": 0.32}, "threshold_shift_V": -1.091, "largest_force_left_eV_per_angstrom": 0.071, "dopants": {"Sn": {"effective_coordination_number": 5.05, "oxygen_bond_angstrom": 2.019, "share_of_its_oxygens_on_Si": 0.4, "share_of_its_oxygens_on_Hf": 0.6}, "Sr": {"effective_coordination_number": 4.79, "oxygen_bond_angstrom": 2.508, "share_of_its_oxygens_on_Si": 0.44, "share_of_its_oxygens_on_Hf": 0.68}}, "Si_O_Si_bridges": 41, "oxygens_on_one_Si": 14, "O_O_bonds": 0}, "structure_from_the_learned_potentials": {"cell_angstrom": [10.5, 10.5, 29.0], "elements": "Si Si Si O O Si O Si O O O O O Si O Si O Si O O O Si O O Si O O O O O Si Si Si O Si Si O Si O O O O Si O Si O O O O O Si Si O O O Si Si O O O Si O O Si O O O O O O O O O O Hf O Hf Hf Hf O O Hf O O O O O O Hf Hf O Hf Hf O O Hf Hf O O Hf Hf Hf O O O Hf O Hf O Hf Hf O O O O O Hf O O Hf O O O O O O O O O O Hf O O O O O Hf O O Hf O O O Hf O O O O Sr O Sn Sr Sr O Sr O Sn Sr O O O Sr", "tags": "011111111000010101011101111100100011001111100111110000000001000010010111211122221121122112212122121221212111221211121122111121211211222121222221111111111111111111", "positions_angstrom": [[6.223, 4.49, 6.475], [5.414, 4.494, 9.256], [10.107, 2.806, 11.537], [4.053, 2.379, 12.583], [9.061, 8.602, 12.012], [2.6, 5.455, 9.421], [2.621, 7.089, 9.248], [9.442, 7.161, 11.414], [1.171, 4.937, 8.903], [4.187, 0.811, 5.824], [7.568, 8.087, 5.926], [6.368, 3.982, 8.003], [7.666, 4.291, 5.727], [5.652, 7.829, 13.326], [9.73, 7.758, 7.407], [5.043, 2.123, 11.388], [4.166, 2.169, 8.018], [7.667, 1.759, 12.909], [9.373, 4.705, 7.661], [9.795, 3.608, 10.127], [2.169, 9.435, 13.877], [2.687, 8.423, 12.773], [4.89, 8.663, 6.279], [2.145, 6.926, 13.252], [8.41, 9.31, 13.303], [5.865, 5.933, 9.862], [8.25, 6.734, 10.427], [6.528, 8.787, 10.468], [3.679, 10.112, 8.118], [10.27, 10.38, 7.135], [6.92, 9.401, 8.962], [9.988, 9.17, 8.148], [6.169, 7.696, 6.735], [6.127, 0.39, 8.3], [6.667, 7.101, 10.619], [4.527, 4.612, 19.24], [9.416, 6.224, 5.378], [9.2, 7.764, 5.872], [0.204, 1.381, 11.323], [1.338, 4.548, 16.291], [4.315, 8.464, 12.69], [0.369, 7.204, 10.584], [1.592, 8.126, 9.929], [8.571, 9.499, 8.826], [10.389, 3.931, 8.674], [6.304, 6.822, 12.203], [0.693, 3.637, 12.542], [5.431, 3.42, 10.457], [2.69, 5.16, 11.018], [8.704, 2.908, 12.397], [9.216, 4.729, 6.031], [3.746, 9.859, 6.498], [6.428, 7.874, 8.358], [5.076, 3.48, 5.869], [2.205, 9.547, 5.957], [0.645, 10.102, 5.801], [0.906, 2.618, 6.132], [0.977, 9.071, 8.769], [0.717, 1.18, 5.33], [3.891, 4.802, 8.712], [3.995, 2.358, 6.398], [5.842, 6.102, 6.437], [2.51, 2.918, 6.006], [4.596, 0.791, 8.781], [4.414, 0.973, 10.361], [0.59, 2.769, 7.752], [10.373, 3.712, 5.455], [2.208, 8.858, 11.244], [10.183, 8.895, 5.106], [6.849, 8.936, 13.6], [6.501, 1.498, 11.837], [5.411, 7.052, 14.694], [9.821, 4.81, 22.072], [4.553, 3.454, 20.414], [9.907, 0.032, 15.718], [5.948, 4.21, 18.58], [1.072, 0.675, 22.364], [6.321, 8.583, 23.461], [2.817, 3.336, 23.464], [6.321, 10.057, 22.072], [8.138, 3.568, 19.828], [9.843, 2.466, 19.634], [6.32, 2.084, 21.879], [2.641, 1.242, 18.178], [3.206, 4.046, 18.45], [4.569, 2.04, 23.837], [1.071, 2.045, 23.837], [4.628, 8.564, 19.811], [6.43, 2.57, 19.884], [9.82, 3.338, 23.464], [2.822, 10.06, 22.078], [1.086, 4.981, 18.198], [6.318, 3.335, 23.463], [8.002, 0.151, 16.421], [1.071, 7.293, 23.837], [9.824, 8.587, 23.466], [4.599, 10.311, 18.401], [2.821, 2.087, 21.878], [8.455, 8.756, 19.389], [4.57, 0.673, 22.363], [4.568, 5.921, 22.357], [9.858, 7.301, 19.791], [6.324, 7.333, 21.875], [4.454, 6.044, 20.011], [8.066, 2.04, 23.835], [1.21, 10.279, 18.542], [8.056, 5.506, 15.952], [2.786, 2.376, 19.847], [8.072, 7.29, 23.83], [1.07, 5.926, 22.361], [6.511, 7.677, 19.624], [1.067, 4.487, 23.89], [8.062, 1.026, 20.214], [6.713, 6.576, 18.058], [0.535, 9.4, 16.811], [4.569, 4.481, 23.885], [6.272, 1.854, 16.188], [1.111, 6.176, 20.23], [9.827, 2.089, 21.88], [2.821, 8.585, 23.464], [9.853, 6.224, 18.129], [4.465, 0.913, 20.157], [0.486, 1.51, 15.074], [1.093, 0.981, 20.245], [8.069, 4.482, 23.886], [8.083, 6.326, 20.285], [9.823, 10.06, 22.077], [6.356, 9.242, 18.165], [1.095, 3.498, 19.794], [6.32, 4.807, 22.072], [2.801, 7.604, 19.628], [9.877, 0.85, 18.202], [4.572, 7.288, 23.83], [2.819, 7.336, 21.877], [9.831, 7.339, 21.878], [4.748, 0.475, 16.488], [8.069, 5.922, 22.359], [2.915, 9.17, 18.095], [2.817, 4.809, 22.075], [8.07, 0.671, 22.364], [4.573, 9.73, 23.888], [8.069, 9.732, 23.889], [1.073, 9.735, 23.894], [7.974, 4.86, 17.865], [7.139, 2.278, 14.326], [2.404, 6.594, 17.989], [0.966, 8.701, 19.738], [6.32, 1.328, 18.312], [2.285, 7.844, 15.944], [8.54, 0.41, 13.172], [1.21, 5.514, 12.224], [9.743, 3.689, 15.38], [6.242, 4.72, 14.454], [9.888, 3.706, 17.991], [7.303, 7.865, 16.13], [9.279, 8.935, 14.608], [7.965, 10.493, 18.467], [1.982, 1.138, 12.791], [7.668, 3.105, 16.887], [5.01, 3.258, 15.791], [9.817, 6.064, 12.545], [2.821, 2.594, 16.142]]}, "structure_after_r2SCAN": {"cell_angstrom": [10.5, 10.5, 29.0], "elements": "Si Si Si O O Si O Si O O O O O Si O Si O Si O O O Si O O Si O O O O O Si Si Si O Si Si O Si O O O O Si O Si O O O O O Si Si O O O Si Si O O O Si O O Si O O O O O O O O O O Hf O Hf Hf Hf O O Hf O O O O O O Hf Hf O Hf Hf O O Hf Hf O O Hf Hf Hf O O O Hf O Hf O Hf Hf O O O O O Hf O O Hf O O O O O O O O O O Hf O O O O O Hf O O Hf O O O Hf O O O O Sr O Sn Sr Sr O Sr O Sn Sr O O O Sr", "tags": "011111111000010101011101111100100011001111100111110000000001000010010111211122221121122112212122121221212111221211121122111121211211222121222221111111111111111111", "positions_angstrom": [[6.223, 4.49, 6.475], [5.435, 4.517, 9.263], [10.109, 2.899, 11.539], [4.064, 2.402, 12.57], [9.153, 8.728, 11.988], [2.608, 5.46, 9.401], [2.626, 7.088, 9.205], [9.503, 7.249, 11.463], [1.19, 4.927, 8.871], [4.187, 0.811, 5.824], [7.568, 8.087, 5.926], [6.368, 3.982, 8.003], [7.666, 4.291, 5.727], [5.722, 7.968, 13.32], [9.73, 7.758, 7.407], [5.047, 2.135, 11.374], [4.166, 2.169, 8.018], [7.667, 1.87, 12.86], [9.373, 4.705, 7.661], [9.789, 3.675, 10.125], [2.245, 9.521, 13.798], [2.789, 8.506, 12.711], [4.89, 8.663, 6.279], [2.305, 6.992, 13.203], [8.504, 9.457, 13.273], [5.937, 5.927, 9.905], [8.307, 6.769, 10.507], [6.558, 8.785, 10.47], [3.679, 10.112, 8.118], [10.27, 10.38, 7.135], [6.921, 9.398, 8.965], [9.988, 9.17, 8.148], [6.169, 7.696, 6.735], [6.127, 0.39, 8.3], [6.716, 7.11, 10.669], [4.608, 4.841, 19.172], [9.416, 6.224, 5.378], [9.2, 7.764, 5.872], [0.21, 1.478, 11.319], [1.422, 4.768, 16.209], [4.414, 8.597, 12.626], [0.419, 7.22, 10.607], [1.628, 8.134, 9.907], [8.571, 9.499, 8.826], [10.389, 3.931, 8.674], [6.343, 6.871, 12.257], [0.677, 3.754, 12.544], [5.418, 3.425, 10.435], [2.692, 5.176, 10.999], [8.691, 3.029, 12.355], [9.216, 4.729, 6.031], [3.746, 9.859, 6.498], [6.428, 7.874, 8.358], [5.076, 3.48, 5.869], [2.205, 9.547, 5.957], [0.645, 10.102, 5.801], [0.906, 2.618, 6.132], [0.977, 9.071, 8.769], [0.717, 1.18, 5.33], [3.926, 4.843, 8.705], [3.995, 2.358, 6.398], [5.842, 6.102, 6.437], [2.51, 2.918, 6.006], [4.596, 0.791, 8.781], [4.415, 0.975, 10.358], [0.59, 2.769, 7.752], [10.373, 3.712, 5.455], [2.285, 8.884, 11.181], [10.183, 8.895, 5.106], [6.949, 9.044, 13.548], [6.52, 1.533, 11.788], [5.444, 7.271, 14.724], [9.907, 5.062, 21.999], [4.634, 3.699, 20.357], [9.984, 0.235, 15.696], [6.033, 4.44, 18.516], [1.158, 0.927, 22.292], [6.407, 8.835, 23.389], [2.903, 3.589, 23.391], [6.407, 10.309, 22.0], [8.229, 3.797, 19.748], [9.933, 2.69, 19.548], [6.406, 2.337, 21.806], [2.745, 1.454, 18.118], [3.289, 4.273, 18.385], [4.655, 2.292, 23.764], [1.157, 2.297, 23.764], [4.715, 8.799, 19.748], [6.51, 2.814, 19.82], [9.907, 3.591, 23.392], [2.908, 10.312, 22.006], [1.166, 5.204, 18.125], [6.404, 3.588, 23.391], [8.06, 0.348, 16.351], [1.157, 7.545, 23.765], [9.91, 8.84, 23.393], [4.674, 10.527, 18.366], [2.907, 2.339, 21.806], [8.56, 8.986, 19.286], [4.657, 0.925, 22.291], [4.654, 6.174, 22.285], [9.947, 7.532, 19.724], [6.41, 7.586, 21.802], [4.533, 6.274, 19.936], [8.153, 2.292, 23.763], [1.303, 10.498, 18.474], [8.16, 5.752, 15.895], [2.871, 2.614, 19.776], [8.158, 7.542, 23.758], [1.156, 6.178, 22.289], [6.604, 7.904, 19.56], [1.153, 4.739, 23.818], [8.158, 1.262, 20.129], [6.797, 6.805, 17.996], [0.677, 9.624, 16.726], [4.655, 4.733, 23.812], [6.319, 2.05, 16.131], [1.197, 6.411, 20.153], [9.913, 2.341, 21.808], [2.908, 8.838, 23.391], [9.937, 6.439, 18.066], [4.556, 1.163, 20.095], [0.547, 1.692, 14.996], [1.168, 1.225, 20.163], [8.155, 4.735, 23.814], [8.17, 6.568, 20.214], [9.909, 10.312, 22.005], [6.445, 9.472, 18.13], [1.172, 3.735, 19.708], [6.406, 5.059, 21.999], [2.879, 7.828, 19.565], [9.962, 1.059, 18.088], [4.658, 7.54, 23.758], [2.906, 7.589, 21.804], [9.918, 7.591, 21.805], [4.835, 0.648, 16.432], [8.156, 6.174, 22.287], [3.001, 9.381, 18.05], [2.904, 5.061, 22.003], [8.157, 0.924, 22.292], [4.659, 9.982, 23.816], [8.155, 9.984, 23.817], [1.159, 9.987, 23.821], [8.06, 5.084, 17.798], [7.097, 2.411, 14.245], [2.49, 6.809, 17.929], [1.044, 8.932, 19.666], [6.397, 1.557, 18.256], [2.439, 8.048, 15.893], [8.581, 0.554, 13.132], [1.269, 5.61, 12.243], [9.832, 3.924, 15.306], [6.312, 4.931, 14.487], [9.964, 3.91, 17.896], [7.399, 8.097, 16.102], [9.374, 9.12, 14.585], [8.042, 10.728, 18.394], [1.982, 1.226, 12.787], [7.726, 3.342, 16.772], [5.054, 3.455, 15.766], [9.902, 6.215, 12.645], [2.879, 2.784, 16.06]]}, "run_times": ["melt and quench of 2 cells with the learned potential PET-MAD, 64 runs (162 atoms): 2,131 to 4,715 s each on 4 vCPUs (AMD EPYC, Intel Xeon).", "r²SCAN relaxation, 127 runs (162 atoms): 116 to 2,075 s each on 16 vCPUs (AMD EPYC, Intel Xeon).", "HSE06 single point, 3 runs (162 atoms): 518 to 958 s each on 16 vCPUs (AMD EPYC)."]}